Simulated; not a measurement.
{"step": "CH2N* → CH2* + N*", "face": "TiSi(210)", "about": "Part of a network of reactions for the thermal atomic layer deposition of TiSi on itself. The slab was cut from the crystal at rev-vdW-DF2's lattice (a = 6.520, b = 3.632, c = 4.994 Å), and is 8.2 Å thick, with its lowest 56% of atoms held and Si outermost. In rev-vdW-DF2 it had the lowest surface energy of 38 endings of 9 low-index faces that aren't polar, each in its smallest cell, at chemical potentials midway between those of the film's equilibria with its two neighbouring solids. In rev-vdW-DF2's tests of this slab with Cl, CO and an adatom, a finer k-mesh than the energies' moved an energy of adsorption by up to 0.005 eV (0.3%), a wider cell (where the site was the same) by 0.006 eV (0.4%), and more held layers by 0.03 eV (1.6%), where the percentages are of those energies' mean size.", "method": "Plane-wave PAW DFT in our DFT code. rev-vdW-DF2 made the structures and vibrations, from starts that learned potentials proposed, and r²SCAN+rVV10, optB88-vdW and RPBE are single points on those structures. optB88-vdW is close kin to rev-vdW-DF2, so their agreement shows little, and RPBE has no dispersion, so it binds large fragments too weakly. A star marks what is adsorbed. Each fragment is alone in its cell on a clean face, where a film that grows is crowded and rough. Energies are electronic, with no zero-point energy unless they say so. The slab is Ti32Si32, with its lowest 36 atoms held, in a cell of 0.97 nm² by 25 Å, with a dipole correction. Its k-mesh is 2×2 shifted for structures and 3×3 shifted for energies, which are extrapolated from a Gaussian smearing of 0.2 eV. Each energy had a search for lower electronic states. rev-vdW-DF2's also tested for a magnet, and the other methods have spin only where it found one. Wavenumbers are with the slab held still, so by the reduced mass the stretch of a bond to one of its atoms is too low, by up to about half where that atom is much the lighter. Reactants and products are each at their lowest found, and apart, from runs that aren't among those timed here. Atoms count as bonded within 1.22 times the sum of their covalent radii plus 0.1 Å, and hollows of different stacking aren't told apart.", "search": "The learned potential PET-MAD began 18 scans and 40 guesses with the bonds half made, and refined the lowest, which it also tried at 24 other places. Another learned potential climbed from 32 copies of the lowest tops. DFT tried 3 of the lowest paths, and a lower one may exist. Moves between sites and conformers are taken to be faster than the step. One calculator jumped between all these structures, which is the likely cause of any warning on its trajectory's energy.", "known_errors": ["Against 15 barriers of small molecules on Ru, Rh, Ir and NiAl, derived from measurements (three are those of functionals that match molecular beams, one of them RPBE), the mean absolute error was 0.41 eV (46% of the mean size) in rev-vdW-DF2, 0.50 (55%) in r²SCAN+rVV10, 0.35 (39%) in optB88-vdW and 0.16 (18%) in RPBE. On average rev-vdW-DF2 put the 7 from the gas 0.56 eV (77%) too low, the 5 splittings on the surface 0.29 eV (31%) too low and the 3 recombinations 0.28 eV (22%) too high. In rev-vdW-DF2, 29 differences between them of over 0.2 eV (0.87 on average) were 58% off, and 86% had the right sign. So rev-vdW-DF2 missed our pass mark (0.2 eV and 25%, with differences under 50% off and 85% right in sign). RPBE met it. Trends between faces are barely tested. No measured case had a halogen, a precursor or a large ligand, or was on Mo or a silicide.", "A random 162 steps were searched again on PET-MAD alone, about three times as hard and from another seed. In rev-vdW-DF2 its top was over 0.1 eV lower (about 14% of a typical barrier) in 24, and that much higher in 11. Only 10 of the lower ones were converged saddles that lead to the products, and those were at most 0.5 eV lower.", "As a test of the program alone, VASP made r²SCAN+rVV10 single points on the same structures for 1099 steps of smaller fragments without spin. Its barriers differed from our DFT code's by a mean 0.004 eV (0.6% of their mean size), and by at most 0.03."], "outcome": "The top is a saddle that was converged on DFT's forces, with a negative curvature along its mode. DFT relaxations from its two sides gave the structures before and after it. Those could stop at 0.05 eV/Å, so either may be a shelf and no true minimum.", "top_above_the_reactants_eV": {"rev-vdW-DF2": 1.56, "r²SCAN+rVV10": 1.68, "optB88-vdW": 1.56, "RPBE": 1.59, "range": "0.12 eV, 8% of their mean size (0.12 eV without RPBE)"}, "reaction_energy_eV": {"rev-vdW-DF2": -0.38, "r²SCAN+rVV10": -0.46, "optB88-vdW": -0.39, "RPBE": -0.28, "range": "0.18 eV, 48% of their mean size (0.08 eV without RPBE)", "signs": "agree"}, "rates": {"about": "By transition-state theory, at kT/h over the highest in free energy of the top and the two sides, with no tunnelling, diffusion or count of equivalent paths. Where two fragments meet, a constant is per site, and is to be multiplied by both coverages. The adsorbate's atoms vibrate harmonically on a rigid slab, with imaginary modes and those under 50 cm⁻¹ raised to that, which understates the entropy of what is loosely bound.", "°C": [200, 300, 400], "forward": {"rev-vdW-DF2_zero_point_change_to_the_top_eV": -0.1, "rev-vdW-DF2_prefactor_over_the_top_at_300_°C_per_s": "1.0e+13", "log10_rate_constant_per_s": {"rev-vdW-DF2": [-2.6, 0.2, 2.1], "r²SCAN+rVV10": [-3.9, -0.9, 1.3], "optB88-vdW": [-2.6, 0.2, 2.1], "RPBE": [-2.9, -0.1, 1.9], "range": [1.3, 1.1, 0.8], "range_without_RPBE": [1.3, 1.1, 0.8]}}, "backward": {"rev-vdW-DF2_zero_point_change_to_the_top_eV": -0.01, "rev-vdW-DF2_prefactor_over_the_top_at_300_°C_per_s": "1.2e+13", "log10_rate_constant_per_s": {"rev-vdW-DF2": [-7.5, -3.8, -1.3], "r²SCAN+rVV10": [-9.7, -5.7, -2.8], "optB88-vdW": [-7.6, -4.0, -1.4], "RPBE": [-6.8, -3.3, -0.8], "range": [2.9, 2.4, 2.0], "range_without_RPBE": [2.2, 1.9, 1.5]}}}, "in_rev-vdW-DF2": {"apart": {"CH2N*": "C to 1 Ti; N to 1 Si and 2 Ti", "CH2*": "C to 1 Si and 2 Ti", "N*": "N to 1 Si and 2 Ti"}, "along_the_path": {"before": {"eV_against_the_top_on_the_structures_mesh": -1.55, "parting_C1–N4_Å": 1.36, "bonded": "C to 1 Ti; N to 1 Si and 2 Ti"}, "top": {"eV_against_the_top_on_the_structures_mesh": 0.0, "parting_C1–N4_Å": 2.0, "bonded": "C to 1 Ti; N to 1 Si and 2 Ti"}, "after": {"eV_against_the_top_on_the_structures_mesh": -1.42, "parting_C1–N4_Å": 3.07, "bonded": "C to 1 Si and 2 Ti; H to 1 Ti; N to 1 Si and 2 Ti"}}, "at_the_top": {"bonds_to_the_slab_Å": {"C1–Ti(s)": [2.13], "N4–Si(s)": [1.82], "N4–Ti(s)": [1.97, 2.05]}, "own_bonds_Å": {"C1–H2": 1.11, "C1–H3": 1.1}, "bader_charge_e": -1.88, "bader_charges_e": {"C1": -0.43, "H2": 0.03, "H3": 0.05, "N4": -1.53}, "work_function_eV": {"clean": 4.59, "with_it": 4.46}, "d_band_centre_of_the_bonded_atoms_when_clean_eV": 1.05, "largest_move_of_a_slab_atom_Å": 0.29, "wavenumbers_cm-1": "500i 170 314 426 443 490 545 693 908 1310 2903 3042", "structure_Å": "C1 0.00 0.00 1.17; H2 -0.84 -0.55 1.63; H3 0.67 0.37 1.96; N4 -0.90 1.72 0.66; Ti(s) 0.21 0.80 -0.79; Ti(s) -2.57 2.00 -0.34; Si(s) -0.40 3.38 0.12"}}, "run_times": ["a search for a fragment's poses with the learned potential PET-MAD (68 atoms): 108 s on 16 vCPUs (AMD EPYC).", "a search for a step's saddles with the learned potential PET-MAD (68 atoms): 265 s on 16 vCPUs (AMD EPYC).", "rev-vdW-DF2 search for a saddle and its ends in our DFT code, with the learned potential PET-MAD choosing the steps (68 atoms): 1,136 s on 16 vCPUs (Intel Xeon).", "rev-vdW-DF2 relaxation of a slab in our DFT code (64 atoms): 52 s on 16 vCPUs (Intel Xeon).", "rev-vdW-DF2 single point on a slab in our DFT code, with a search for lower electronic states, 3 runs (64 to 68 atoms): 60 to 229 s each on 16 vCPUs (AMD EPYC, Intel Xeon).", "r²SCAN+rVV10 single point on a slab in our DFT code, with a search for lower electronic states, 2 runs (64 to 68 atoms): 106 to 346 s each on 16 vCPUs (AMD EPYC, Intel Xeon).", "optB88-vdW single point on a slab in our DFT code, with a search for lower electronic states, 2 runs (64 to 68 atoms): 72 to 113 s each on 16 vCPUs (Intel Xeon).", "RPBE single point on a slab in our DFT code, with a search for lower electronic states, 2 runs (64 to 68 atoms): 23 to 32 s each on 16 vCPUs (AMD EPYC, Intel Xeon).", "searches for saddles and their ends with a learned potential, and not DFT (68 atoms): 16 s on one shared H100.", "rev-vdW-DF2 force constants of an adsorbate by finite differences in our DFT code (68 atoms): 266 s on 16 vCPUs (AMD EPYC)."]}